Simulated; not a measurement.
{"formula": "HgGaAlS4", "space_group": "I-4", "property": "orbital make-up of the electronic states", "method": {"name": "r²SCAN, with Löwdin's projections of the states", "program": "our DFT code", "known_error": "In our tests on 61 crystals, our DFT code and VASP agreed within 0.05 eV on a centre and 1 point on a share nine times in ten, but another choice of orbitals often changes a share by 10 to 60% of itself, and typically moves a centre by 0.1 eV, or by 0.3 for an early metal's d and 0.7 for a metal's p."}, "notes": ["Our DFT code projects the states on free atoms' orbitals, made orthogonal by Löwdin's method, and our own script averages over energy, so counts and shares are approximate.", "A shell's centre is the mean energy of the middle 80% of its filled states, over all its element's atoms, and its marks are the means around their 10% and 90% points. Its count includes its share of the bonds, so a formally empty shell has one too.", "Energies are from the valence-band top, and states are counted down to −17 eV. A shell may have gaps between its marks, so its centre is a mean and needn't be a level. Weight in a distant band can pull a mark far out, and the centre too.", "The shares of the highest filled and the lowest empty state are means over any states that are degenerate with them. Those within 0.3 eV can differ, since a flatter band nearby can outweigh that state.", "These states are calculated without spin–orbit coupling, which would split Hg 5d.", "The remaining notes are on the crystal's structure and ground state.", "The gap in r²SCAN is typically 20 to 30% too narrow, by our tests."], "caution": "Some of these results are doubtful; see the notes after them.", "values": {"filled_shells": {"Hg 5d": {"electrons_per_atom": 9.9, "centre_eV": -5.83, "lower_mark_eV": -6.3, "upper_mark_eV": -4.1}, "Ga 4s": {"electrons_per_atom": 0.9, "centre_eV": -7.28, "lower_mark_eV": -12.9, "upper_mark_eV": -3.9}, "Ga 4p": {"electrons_per_atom": 1.7, "centre_eV": null, "lower_mark_eV": null, "upper_mark_eV": -1.4}, "Al 3p": {"electrons_per_atom": 1.6, "centre_eV": null, "lower_mark_eV": null, "upper_mark_eV": -1.4}, "S 3p": {"electrons_per_atom": 4.7, "centre_eV": -2.0, "lower_mark_eV": -5.2, "upper_mark_eV": -0.3}}, "shares_within_0.3_eV_of_the_valence_band_top_percent": {"S 3p": 91, "Hg 5d": 4, "Ga 4p": 1, "Al 3p": 1, "the rest": 3}, "shares_within_0.3_eV_of_the_conduction_band_bottom_percent": {"S 3p": 26, "Ga 4s": 12, "Ga 4p": 1, "the rest": 61}, "shares_of_the_highest_filled_state_percent": {"S 3p": 92, "Hg 5d": 5, "the rest": 3}, "shares_of_the_lowest_empty_state_percent": {"S 3p": 22, "Ga 4s": 13, "the rest": 64}}, "structure": {"cell": {"a": 5.591, "c": 10.209}, "sites": [["Hg", "2a", 0, 0, 0], ["Ga", "2b", 0, 0, 0.5], ["Al", "2c", 0, 0.5, 0.25], ["S", "8g", 0.2237, 0.2333, 0.3629]], "relaxed_in": "r²SCAN", "starting_structure": "a calculated one from the Open Quantum Materials Database"}, "ground_state": {"method": "r²SCAN", "program": "our DFT code", "energy_above_hull_meV_per_atom": 1, "magnetic_order": "none"}, "notes_on_the_results": {"notes": ["Part of Ga 4p lies far down, among the s bands, which pull its lower mark down to −12.2 eV, and can pull its centre too, which comes out at −5.73 eV, so neither is given as a value.", "Part of Al 3p lies far down, among the s bands, which pull its lower mark down to −12.4 eV, and can pull its centre too, which comes out at −6.01 eV, so neither is given as a value.", "The rest of the states lies in shells that aren't named, such as most elements' outer s, or in no orbital, as between the atoms. At the conduction-band bottom it is so large that the named shells are a poor description. Most metals' empty p shells aren't projected on, so their neighbours' counts and shares take in part of that weight."]}, "run_times": {"this_property": ["Our DFT code, r²SCAN single point with density of states (7 atoms, 5×5×5 k-mesh, 12×12×12 k-mesh for the density of states): 17 s on 16 vCPUs (Intel Xeon)."]}}